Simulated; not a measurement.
{"material": "amorphous Hf₅₁Zr₃₉Ti₁₀ oxide", "family": "amorphous high-κ oxides", "design": {"base": "Hf", "second": "Zr", "second_percent": 39, "third": "Ti", "third_percent": 10, "fourth": null, "fourth_percent": 0, "nitrogen": 0}, "nominal_atomic_percent": {"Hf": 17.0, "O": 66.67, "Ti": 3.33, "Zr": 13.0}, "method": "The learned potential PET-MAD-S 1.6 cooled 6 melts of about 100 atoms (starting temperature 4100 to 4500 K) at 90 to 280 K/ps, with its pressure corrected to DFT's, to 45% of their starting temperature, and then to 300 K in a few ps. r²SCAN+rVV10 then relaxed each glass's atoms and volume at 0 K. Springs kept the hot anions from pairing. So fast a quench leaves more disorder than a real glass has, and the composition may really crystallise or unmix. VASP then calculated the cells in r²SCAN+rVV10 at one k-point, without spin. A cell counts as relaxed if no force is over 0.15 eV/Å. A learned potential proposes how the ions follow a strain or a field, and directions in which it slides are pinned. That can leave one cell's modulus a fifth too high. The moduli are Voigt's averages, an upper bound. Neighbours are counted within 1.32 times the cation's usual distance to its three nearest anions, and their means are over the cations. The mean bond length averages each kind of bond's median. The formation energy is from the elements' crystals and molecules, whose runs had their own cutoff and k-meshes, with no correction. The electrons' responses are plain r²SCAN's. The spectrum is of independent electrons on a finer mesh, with the empty bands raised by HSE06's shift. Tauc's line is fitted where α is 30,000 to 200,000 per cm, and no gap is given where it ends well below the cells' lowest transitions. The index is at 633 nm, from ε∞ in a finite field, with that spectrum's dispersion.", "check_against_measurements": {"summary": "Against measurements on dense films and bulk glasses of oxides and oxynitrides, this method's mean error, and its root-mean-square error in a change, were: density 1% low and 5% (45 cases); Young's modulus 18% low and 21% (29 cases); index 1% high and 3% (34 cases); dielectric constant κ 3% low and 37% (76 cases); Tauc gap 13% low and 23% (31 cases, and 1 with no value). Over amorphous materials of all sorts, they were 1% high and 2% for 50 bond lengths, and 1% high and 13% for 53 coordination numbers. No formation energy or thermal conductivity was compared.", "properties": {"density": {"bar": "met", "least_change_taken_as_resolved": "12%"}, "Young's modulus": {"bar": "missed, with an error in a change of 21% (23% among films), against a bar of 11% and 64% for predicting no change", "least_change_taken_as_resolved": "26%"}, "refractive index": {"bar": "missed, with an error in a change of 4.1% among films, against a bar of 3.5% and 19% for predicting no change", "least_change_taken_as_resolved": "7%"}, "dielectric constant κ": {"bar": "missed, with an error in a change of 37% (45% among films), against a bar of 15% and 90% for predicting no change", "least_change_taken_as_resolved": "57%"}, "Tauc gap": {"bar": "missed, with an error in a change of 23%, against a bar of 9% and 39% for predicting no change", "least_change_taken_as_resolved": "26%"}, "mean bond length": {"bar": "missed, with an error in a change of 2.7% among films, against a bar of 2% and 22% for predicting no change", "least_change_taken_as_resolved": "4%"}, "mean coordination number": {"bar": "missed, with an error in a change of 13% (15% among films), against a bar of 10% and 69% for predicting no change", "least_change_taken_as_resolved": "17%"}}}, "known_limit": "In the comparison with measurements, five of nine films with much La or Zr had a calculated κ of 1.6 to 1.8 times the measured one, though two of LaLuO₃ had a third too little. So a rise in κ that comes from adding either may not be real.", "density_g_per_cm3": {"mean": 7.359, "standard_error": 0.103, "cells": 6}, "youngs_modulus_gpa": {"mean": 135.603, "standard_error": 9.359, "cells": 6}, "refractive_index": {"mean": 2.153, "standard_error": 0.012, "cells": 4}, "static_dielectric_constant": {"mean": 22.77, "standard_error": 2.197, "cells": 4}, "tauc_gap_ev": {"mean": 4.627, "standard_error": 0.093, "cells": 4}, "mean_coordination": {"mean": 6.39, "standard_error": 0.054, "cells": 6}, "mean_bond_length_angstrom": {"mean": 2.106, "standard_error": 0.003, "cells": 6}, "formation_energy_ev_per_atom": {"mean": -3.65, "standard_error": 0.006, "cells": 6}, "reuss_lower_bound_on_youngs_modulus_gpa": 113.329, "neighbours": {"Hf": {"O": {"number": 6.412, "median_distance_angstrom": 2.113}}, "O": {"Hf": {"number": 1.635, "median_distance_angstrom": 2.113}, "Ti": {"number": 0.278, "median_distance_angstrom": 1.937}, "Zr": {"number": 1.282, "median_distance_angstrom": 2.134}}, "Ti": {"O": {"number": 5.55, "median_distance_angstrom": 1.937}}, "Zr": {"O": {"number": 6.577, "median_distance_angstrom": 2.134}}}, "spectrum": {"note": "Near and below the gap it includes the defect states that so fast a quench leaves.", "photon_energy_ev": [3.6, 4.1, 4.6, 5.1, 5.6, 6.1, 6.6, 7.1, 7.6], "epsilon_2": [0.0, 0.0, 0.016, 0.253, 0.917, 1.755, 2.766, 4.012, 5.049]}, "notes_on_the_results": {"remarks": ["1 of the 6 melts showed Bragg peaks at first, and ended amorphous only when cooled again, faster.", "HSE06's highest filled and lowest empty levels at Γ, which may be a defect's, lie 4.63, 4.62, 4.54, 4.79 eV apart in the cells. It puts the six levels on each side of the gap 1.24 eV further apart, on average, than r²SCAN does.", "Tauc's line is fitted to the cells' mean r²SCAN spectrum of independent electrons, raised by that much, where α is 30,000 to 200,000 cm⁻¹. α first reaches 10,000 cm⁻¹ at 4.90 eV and 100,000 cm⁻¹ at 5.65 eV.", "The cells' own indices are 2.176, 2.170, 2.135, 2.129, and those cells' mean density is 7.332 g/cm³."]}, "run_times": ["melt and quench on the learned potential PET-MAD-S 1.6 (with VASP's single points, to correct its pressure), 6 runs (99 to 102 atoms): 6,992 to 10,559 s each on 4 vCPUs (AMD EPYC).", "r²SCAN+rVV10 relaxation in VASP, 6 runs (99 to 102 atoms): 496 to 1,968 s each on 16 vCPUs (AMD EPYC, Intel Xeon).", "r²SCAN response to a field in VASP, 4 runs (99 to 102 atoms): 1,335 to 2,331 s each on 16 vCPUs (AMD EPYC).", "r²SCAN+rVV10 force constants in VASP, 4 runs (99 to 102 atoms): 748 to 1,079 s each on 16 vCPUs (AMD EPYC, Intel Xeon).", "r²SCAN+rVV10 elastic constants in VASP, 6 runs (99 to 102 atoms): 990 to 3,731 s each on 16 vCPUs (AMD EPYC).", "HSE06 levels in VASP, 4 runs (99 to 102 atoms): 290 to 341 s each on 16 vCPUs (AMD EPYC, Intel Xeon).", "r²SCAN optical spectrum in VASP, 4 runs (99 to 102 atoms): 870 to 1,063 s each on 16 vCPUs (AMD EPYC)."]}